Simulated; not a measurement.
{"formula": "AgMgInF6", "space_group": "P4_2nm", "property": "orbital make-up of the electronic states", "method": {"name": "r²SCAN, with Löwdin's projections of the states", "program": "our DFT code", "known_error": "In our tests on 61 crystals, our DFT code and VASP agreed within 0.05 eV on a centre and 1 point on a share nine times in ten, but another choice of orbitals often changes a share by 10 to 60% of itself, and typically moves a centre by 0.1 eV, or by 0.3 for an early metal's d and 0.7 for a metal's p."}, "notes": ["Our DFT code projects the states on free atoms' orbitals, made orthogonal by Löwdin's method, and our own script averages over energy, so counts and shares are approximate.", "A shell's centre is the mean energy of the middle 80% of its filled states, over all its element's atoms, and its marks are the means around their 10% and 90% points. Its count includes its share of the bonds, so a formally empty shell has one too.", "What a shell has below the lowest energy that is counted, as in the 2s bands of N, O and F, is left out, so its count can be short.", "Energies are from the valence-band top, and states are counted down to −12 eV, or −17 for In 5s. A shell may have gaps between its marks, so its centre is a mean and needn't be a level. Weight in a distant band can pull a mark far out, and the centre too.", "The shares of the highest filled and the lowest empty state are means over any states that are degenerate with them. Those within 0.3 eV can differ, since a flatter band nearby can outweigh that state.", "These states are calculated without spin–orbit coupling, which would split In 5p.", "The remaining notes are on the crystal's structure and ground state.", "r²SCAN puts Cu's and Ag's filled d levels too high, so such a compound's gap is typically 1 to 2 eV too narrow, and can close."], "caution": "Some of these results are doubtful; see the notes after them.", "structure": {"cell": {"a": 5.036, "c": 9.84}, "sites": [["Ag", "2a", 0, 0, 0], ["Mg", "2a", 0, 0, 0.3309], ["In", "2a", 0, 0, 0.6697], ["F", "4c", 0.1721, 0.1721, 0.4954], ["F", "4c", 0.2102, 0.2102, 0.1954], ["F", "4c", 0.2222, 0.2222, 0.8083]], "relaxed_in": "r²SCAN", "starting_structure": "a calculated one from the Alexandria database"}, "values": {"filled_shells": {"Ag 4d": {"electrons_per_atom": 9.9, "centre_eV": -0.82, "lower_mark_eV": -2.5, "upper_mark_eV": -0.2}, "In 5s": {"electrons_per_atom": 0.4, "centre_eV": -7.0, "lower_mark_eV": -7.2, "upper_mark_eV": -6.1}, "In 5p": {"electrons_per_atom": 0.5, "centre_eV": -5.31, "lower_mark_eV": -6.0, "upper_mark_eV": -4.1}, "F 2p": {"electrons_per_atom": 5.7, "centre_eV": -4.3, "lower_mark_eV": -5.9, "upper_mark_eV": -3.3}}, "shares_within_0.3_eV_of_the_valence_band_top_percent": {"Ag 4d": 81, "F 2p": 16, "the rest": 2}, "shares_within_0.3_eV_of_the_conduction_band_bottom_percent": {"In 5s": 29, "F 2p": 7, "In 5p": 1, "the rest": 63}, "shares_of_the_highest_filled_state_percent": {"Ag 4d": 78, "F 2p": 20, "the rest": 1}, "shares_of_the_lowest_empty_state_percent": {"In 5s": 28, "F 2p": 5, "the rest": 67}}, "ground_state": {"method": "r²SCAN", "program": "our DFT code", "energy_above_hull_meV_per_atom": 39, "magnetic_order": "none"}, "notes_on_the_results": {"notes": ["The rest of the states lies in shells that aren't named, such as most elements' outer s, or in no orbital, as between the atoms. At the conduction-band bottom it is so large that the named shells are a poor description. Most metals' empty p shells aren't projected on, so their neighbours' counts and shares take in part of that weight."]}, "run_times": {"this_property": ["Our DFT code, r²SCAN single point with density of states (18 atoms, 75 k-points, 726-point k-mesh for the density of states): 24 s on 16 vCPUs (AMD EPYC)."]}}